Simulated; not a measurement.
{"formula": "CuAuGa2Te4", "space_group": "I-4", "property": "electronic permittivity and Born charges", "method": {"name": "HSE06 perturbation theory, with the ions held, on the structure from r²SCAN+rVV10", "program": "dft", "known_error": "In our tests of HSE06 on 19 crystals without moments, the electronic permittivity was typically 2% from the measured one, and at worst 35% too low."}, "notes": ["The structure's stability wasn't tested in HSE06.", "The remaining notes are on the crystal's structure and ground state.", "The ground state's two gaps alone don't show whether spin–orbit coupling has inverted the bands.", "r²SCAN+rVV10 puts Cu's and Ag's filled d levels too high, so such a compound's gap is typically 0.6 to 1.1 eV too narrow, and can close.", "With spin–orbit coupling a gap in r²SCAN+rVV10 is usually too narrow, unless the bands are inverted, so it needn't be nearer the real one than the gap without."], "caution": "Some of these results are doubtful; see the notes after them.", "structure": {"cell": {"a": 6.107, "c": 12.09}, "sites": [["Cu", "2a", 0, 0, 0], ["Au", "2c", 0, 0.5, 0.25], ["Ga", "2b", 0, 0, 0.5], ["Ga", "2d", 0, 0.5, 0.75], ["Te", "8g", 0.2388, 0.2494, 0.8797]], "relaxed_in": "r²SCAN+rVV10", "starting_structure": "a calculated one from the Open Quantum Materials Database"}, "values": {"electronic_permittivity": null, "refractive_index": null, "principal_refractive_indices": null, "birefringence": null, "reflectance_below_the_gap": null, "electronic_polarisability_Å3_per_formula_unit": null, "electronic_permittivity_tensor": null, "born_charges_e": null}, "ground_state": {"method": "r²SCAN+rVV10", "program": "dft", "energy_above_hull_meV_per_atom": 22, "magnetic_order": "none"}, "notes_on_the_results": {"notes": ["The numbers that follow are only as calculated, and are too unsure to count as results. The response to a field didn't converge with the k-points of our usual mesh, and no finer one was run.", "Electronic permittivity ε∞, with the ions held: 9.53 in the plane of a and b and 9.52 along c, with a mean of 9.53. Well below the gap and above the vibrations, the mean gives a refractive index of 3.087, and the birefringence is 0.002, with the lower index for a field along c.", "Born charges in e, as means over directions: Cu +0.86, Au +1.33, Ga1 +2.63, Ga2 +2.61, Te −1.86 (principal values −2.54, −1.62 and −1.41).", "Where the gap without exact exchange is narrow or closed, as it is here, HSE06's electronic permittivity can be far off.", "Spin–orbit coupling may invert the bands, and these values, which leave it out, could then be far off."]}, "run_times": {"this_property": ["HSE06 single point (8 atoms, 32 k-points): 17 s on 16 vCPUs (Intel Xeon).", "HSE06 DFPT permittivity and Born charges with their ground state (8 atoms, 32 k-points): 15 min on 16 vCPUs (Intel Xeon).", "Together these used 4.0 vCPU-hours."]}}